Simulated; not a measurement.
{"material": "monolayer PbI₂ on Zn(0001)", "family": "contacts to monolayer semiconductors", "design": {"channel": "PbI2", "contact": "Zn", "face": null}, "system": "monolayer PbI₂ on Zn(0001)", "channel": "PbI₂", "contact": "Zn", "contact_structure": "hcp", "contact_face": "(0001)", "method": "One unstrained sheet on a slab of the contact, relaxed in r²SCAN+rVV10 by our DFT code, with 0.1 eV of Gaussian smearing, from a structure that the learned potential PET-MAD had chosen and relaxed. The Fermi level and the electrostatic potential are from r²SCAN+rVV10 single points in our DFT code. The work of separation is from r²SCAN+rVV10 single points on the whole and its two parts, in our DFT code. The free sheet's HSE06 band edges, from our DFT code, with spin–orbit shifts from HSE06 runs with and without the coupling in our DFT code, are placed by the electrostatic potential at the sheet's innermost atoms. The values are the cells' weighted mean. The check against measurements used spin–orbit shifts from r²SCAN+rVV10 in VASP, and wasn't repeated with the shifts that are used here.", "check_against_measurements": {"summary": "Against published spectra of 18 monolayers on clean conductors (such as those of Bruix et al.), hole barriers were 0.20 eV off (root mean square, and 0.64 at worst), and the change from one channel to another 0.13 eV off, while three monolayer transistors' electron barriers (Xing et al. and Liu et al.) were 0.16 to 0.63 eV under the calculated ones. The change from one contact to another is much less sure: in those spectra it was 0.23 eV off, no better than predicting no change (0.20), and in devices, mostly of thicker flakes that were calculated as one sheet, it was 0.34 eV off against 0.42, a gain that rests on one laboratory's series, with only 5 of 14 large calculated changes measured at half their size or more. One more measured contact gave no result, as its relaxation didn't settle. A later comparison, with one spectrum each of MoSSe, WSSe, PtTe₂, phosphorene, arsenene and PbI₂ (such as that of Sakano et al.), was worse: their hole barriers were 0.38 eV off (0.73 for phosphorene), and a change of channel 0.41 eV, against 0.73 for predicting none. Beyond those, only the dichalcogenides of Mo and W, PtSe₂, InSe and GaSe were compared. The other properties, the metallic compounds and most of the other contacts weren't.", "properties": {"electron barrier": {"bar": "missed, with an error of 0.23 eV in a change of contact in spectra, against 0.20 for predicting no change, though it met the bar in devices and, over all the spectra, for a change of channel", "least_change_taken_as_resolved": "0.45 eV"}, "hole barrier": {"bar": "missed, with an error of 0.23 eV in a change of contact in spectra, against 0.20 for predicting no change, though it met the bar in devices and, over all the spectra, for a change of channel", "least_change_taken_as_resolved": "0.45 eV"}}, "failed": {"a barrier's change between two contacts, against spectra": "an error in a change of 0.23 eV, against a bar of 0.40 and 0.20 for predicting no change, though it beat that against devices"}}, "limits": "This is an ideal, clean and static contact to an undoped sheet, unlike a metal that is evaporated straight onto one. The free sheet's edges are moved rigidly, which leaves out the contact's screening of the gap and the mixing of their states. Barriers read from transistors can be far lower. Only pure Fe, Co and Ni have spin, and no charge density wave is looked for, though a contact's free top layer can relax into one. The sheet can shift one thin slab's work function by up to about 0.3 eV.", "caution": "Some of these results are doubtful; see the notes after them.", "definitions": "The electron barrier is the sheet's conduction edge less the Fermi level, and the hole barrier the Fermi level less its valence edge. The spacing is between the two facing planes of atoms. The work of separation parts the two without letting either relax.", "free_sheet": {"structure": "1T", "lattice_A": [4.556, 4.556], "ionisation_energy_eV": 6.732, "electron_affinity_eV": 4.278}, "values": {"electron_barrier_eV": -0.117, "hole_barrier_eV": 2.571, "work_function_of_slab_underside_eV": 4.337, "vacuum_level_change_on_adding_sheet_eV": -0.188, "rigid_work_of_separation_J_per_m2": 0.26, "spacing_between_outer_planes_A": 3.531}, "cells": [{"contact_thickness": "4 planes", "contact_strains": [0.0071, 0.0071], "area_A2": 17.97, "weight": 0.5, "values": {"electron_barrier_eV": -0.104, "hole_barrier_eV": 2.558, "work_function_of_slab_underside_eV": 4.348, "vacuum_level_change_on_adding_sheet_eV": -0.186, "rigid_work_of_separation_J_per_m2": 0.258, "spacing_between_outer_planes_A": 3.54}, "largest_force_eV_per_A": 0.001, "structure_from_learned_potential": {"cell_A": [[4.556, 0.0, 0.0], [-2.278, 3.945, 0.0], [0.0, 0.0, 28.376]], "symbols": ["I", "Pb", "I", "Zn", "Zn", "Zn", "Zn", "Zn", "Zn", "Zn", "Zn", "Zn", "Zn", "Zn", "Zn"], "positions_A": [[2.272, 3.948, 21.376], [2.268, 6.581, 19.483], [4.55, 5.262, 17.577], [-0.006, -0.0, 14.167], [2.272, 1.315, 14.256], [-0.006, 2.63, 14.181], [-0.759, 1.315, 11.763], [1.519, 2.63, 11.763], [-0.759, 3.945, 11.763], [0.0, 0.0, 9.402], [2.278, 1.315, 9.402], [0.0, 2.63, 9.402], [-0.759, 1.315, 7.0], [1.519, 2.63, 7.0], [-0.759, 3.945, 7.0]]}, "structure_after_dft": {"cell_A": [[4.556, 0.0, 0.0], [-2.278, 3.945, 0.0], [0.0, 0.0, 28.376]], "symbols": ["I", "Pb", "I", "Zn", "Zn", "Zn", "Zn", "Zn", "Zn", "Zn", "Zn", "Zn", "Zn", "Zn", "Zn"], "positions_A": [[2.27, 3.948, 21.478], [2.27, 6.578, 19.591], [4.547, 5.263, 17.693], [-0.0, 0.0, 14.144], [2.278, 1.315, 14.172], [-0.0, 2.63, 14.142], [-0.759, 1.315, 11.746], [1.519, 2.63, 11.746], [-0.759, 3.945, 11.746], [0.0, 0.0, 9.377], [2.278, 1.315, 9.377], [0.0, 2.63, 9.377], [-0.759, 1.315, 6.979], [1.519, 2.63, 6.979], [-0.759, 3.945, 6.979]]}}, {"contact_thickness": "5 planes", "contact_strains": [0.0071, 0.0071], "area_A2": 17.97, "weight": 0.5, "values": {"electron_barrier_eV": -0.131, "hole_barrier_eV": 2.585, "work_function_of_slab_underside_eV": 4.327, "vacuum_level_change_on_adding_sheet_eV": -0.19, "rigid_work_of_separation_J_per_m2": 0.263, "spacing_between_outer_planes_A": 3.522}, "largest_force_eV_per_A": 0.004, "structure_from_learned_potential": {"cell_A": [[4.556, 0.0, 0.0], [-2.278, 3.945, 0.0], [0.0, 0.0, 30.695]], "symbols": ["I", "Pb", "I", "Zn", "Zn", "Zn", "Zn", "Zn", "Zn", "Zn", "Zn", "Zn", "Zn", "Zn", "Zn", "Zn", "Zn", "Zn"], "positions_A": [[2.276, 3.942, 23.695], [2.272, 6.574, 21.803], [4.554, 5.256, 19.896], [-0.005, -0.001, 16.493], [2.272, 1.314, 16.58], [-0.005, 2.63, 16.504], [-0.759, 1.315, 14.09], [1.519, 2.63, 14.09], [-0.759, 3.945, 14.09], [0.0, 0.0, 11.739], [2.278, 1.315, 11.739], [0.0, 2.63, 11.739], [-0.759, 1.315, 9.404], [1.519, 2.63, 9.404], [-0.759, 3.945, 9.404], [0.0, 0.0, 7.0], [2.278, 1.315, 7.0], [0.0, 2.63, 7.0]]}, "structure_after_dft": {"cell_A": [[4.556, 0.0, 0.0], [-2.278, 3.945, 0.0], [0.0, 0.0, 30.695]], "symbols": ["I", "Pb", "I", "Zn", "Zn", "Zn", "Zn", "Zn", "Zn", "Zn", "Zn", "Zn", "Zn", "Zn", "Zn", "Zn", "Zn", "Zn"], "positions_A": [[2.275, 3.942, 23.699], [2.275, 6.572, 21.812], [4.553, 5.257, 19.914], [0.0, 0.0, 16.384], [2.278, 1.315, 16.412], [0.0, 2.63, 16.382], [-0.759, 1.315, 14.027], [1.519, 2.63, 14.027], [-0.759, 3.945, 14.027], [0.0, 0.0, 11.746], [2.278, 1.315, 11.746], [0.0, 2.63, 11.746], [-0.759, 1.315, 9.468], [1.519, 2.63, 9.468], [-0.759, 3.945, 9.468], [0.0, 0.0, 7.113], [2.278, 1.315, 7.113], [0.0, 2.63, 7.113]]}}], "notes_on_the_results": {"notes": ["a negative electron barrier means that there is none, and its size is overstated, by up to 0.62 eV, since in the slab's own method, which has no spin–orbit coupling, that band begins to fill so much later"]}, "run_times": ["starting structure from the learned potential PET-MAD, 2 runs (15 to 18 atoms): 19 to 24 s each on 16 vCPUs (AMD EPYC).", "r²SCAN+rVV10 relaxation in our DFT code, 2 runs (15 to 18 atoms): 40 to 52 s each on 16 vCPUs (AMD EPYC).", "r²SCAN+rVV10 single point in our DFT code, 2 runs (15 to 18 atoms): 43 to 54 s each on 16 vCPUs (AMD EPYC).", "r²SCAN+rVV10 single points on the whole and its two parts in our DFT code, 2 runs (15 to 18 atoms): 49 to 66 s each on 16 vCPUs (AMD EPYC, Intel Xeon).", "HSE06 run on the free sheet of PbI₂ for its spin–orbit shifts, without the coupling, started from r²SCAN, in our DFT code (3 atoms): 760 s on 16 vCPUs (Intel Xeon).", "HSE06 run on the free sheet of PbI₂ for its spin–orbit shifts, with the coupling, started from r²SCAN, in our DFT code (3 atoms): 3,174 s on 16 vCPUs (Intel Xeon)."]}